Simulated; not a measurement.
{"formula": "KGaI4", "space_group": "P2_1/c", "property": "refractive index and optical absorption", "method": {"name": "r²SCAN+rVV10 by independent particles, moved to HSE06's gap, without excitons, local fields, phonons or spin–orbit coupling", "program": "dft", "known_error": "In our tests on 54 crystals with direct gaps over 1.2 eV, it missed the refractive index measured below the gap by 3% on average, while Abbe numbers were about a quarter too high, and absorption near the edge was often only half the measured."}, "notes": ["If p, d or f levels of I form a band edge, spin–orbit coupling mixes them, which can brighten a weak or forbidden transition, though not one that parity forbids, and can shrink the spread between polarisations.", "The onsets share the error of HSE06's gap. In our tests on 31 oxides and halides of Zn, Cd, Ga, In, Ge, Sn or Sb, HSE06's gap was nearly always narrower than the measured one, by 0.55 eV on average.", "Coordinates of k are in the reciprocal axes of the conventional cell.", "The remaining notes are on the crystal's structure and ground state.", "The gap of a halide in r²SCAN+rVV10 is typically 25 to 35% too narrow, by our tests.", "With spin–orbit coupling a gap in r²SCAN+rVV10 is usually too narrow, so it needn't be nearer the real one than the gap without."], "caution": "Some of these results are doubtful; see the notes after them.", "structure": {"cell": {"a": 8.053, "b": 7.803, "c": 16.067, "beta": 96.56}, "sites": [["K", "4e", 0.2403, -0.0055, 0.1419], ["Ga", "4e", 0.2578, 0.6393, 0.3613], ["I", "4e", 0.0798, 0.7335, 0.9689], ["I", "4e", 0.0758, 0.6026, 0.2202], ["I", "4e", 0.3626, 0.1567, 0.912], ["I", "4e", 0.4933, 0.6484, 0.8398]], "relaxed_in": "r²SCAN+rVV10", "starting_structure": "a measured one from the Crystallography Open Database"}, "values": {"refractive_index_at_long_wavelengths": 1.96, "electronic_permittivity": 3.82, "refractive_index_at_589_nm": 2.03, "refractive_index_at_589_nm_by_polarisation": {"at 24° from a": 2.01, "at 17° from c": 2.03, "along b": 2.04}, "birefringence_at_long_wavelengths": 0.021, "birefringence_at_589_nm": 0.026, "abbe_number": 18, "onset_of_direct_absorption_at_1_per_μm_eV": 3.73, "onset_above_band_gap_eV": 0.18, "onset_of_direct_absorption_at_10_per_μm_eV": 4.02, "direct_absorption_at_589_nm_per_μm": 0, "efficiency_of_an_ideal_solar_cell_0.5_μm_thick_by_direct_absorption_percent": 0.5}, "ground_state": {"method": "r²SCAN+rVV10", "program": "dft", "energy_above_hull_meV_per_atom": 0, "magnetic_order": "none"}, "notes_on_the_results": {"notes": ["Every transition is moved up by 0.65 eV, which makes the least direct gap 3.64 eV, as in HSE06. The band gap in HSE06 is 3.54 eV, and without phonons nothing is absorbed between the two.", "The transition across r²SCAN+rVV10's least direct gap, at a point near k = (0.08, 0, −0.08), is weak: its Kane energy 2|p|²/m is 0.12 eV, as a mean over polarisations. The first transition at that point whose mean Kane energy is 1 eV or more lies 0.45 eV higher.", "Some polarisation reaches 1 per μm at 3.67 eV, and at 3.80 eV all of them do, a spread of 0.13 eV. The first polarisation lies nearly perpendicular to the ab plane and the last at 14° from a, 82° apart.", "Up to 11 eV, the mean ε₂, smoothed by 0.1 eV, has peaks of 2.5 at 4.5 eV, 6.9 at 6.7 eV and 6.5 at 8.6 eV.", "Spin–orbit coupling, which is left out, narrows the least direct gap by 0.22 eV, and may move the onsets by as much.", "The remaining notes are on the crystal's structure and ground state.", "The ground state's band edges weren't searched for again with spin–orbit coupling, so its gap with that may be too wide."]}, "run_times": {"this_property": ["HSE06 single point with band energies (24 atoms, 9 k-points, bands at 8 k-points): 56 s on 32 vCPUs (AMD EPYC).", "r²SCAN+rVV10 single point with independent-particle optics (24 atoms, 18 k-points, 346 bands, k·p interpolation between the k-points): 98 s on 16 vCPUs (AMD EPYC).", "r²SCAN+rVV10 single point with independent-particle optics (24 atoms, 18 k-points, 1 k-point for the optics, 64 empty bands): 36 s on 16 vCPUs (AMD EPYC).", "Together these used 66 vCPU-minutes."]}}